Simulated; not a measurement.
{"formula": "Ca2Ru2Ge2C", "space_group": "C2/m", "property": "optical response and colour of a metal", "method": {"name": "r²SCAN", "program": "dft", "known_error": "In our tests on 21 metals, its reflectance near 633 nm missed the measured one by 4 percentage points in the median, but by 19 to 28 in copper, TiN and AuAl₂, and in an earlier test by 38 in VN."}, "notes": ["The spectrum is that of independent particles, without local fields or spin–orbit coupling. The free electrons' damping isn't calculated, but taken as 0.1 eV. The transitions between bands are smeared by 0.1 eV, and their lifetimes, which would smooth peaks and dips, are left out.", "A reflectance is a flat surface's at normal incidence, and the colour is that of its mirror reflection in daylight. They and ε are means over polarisations. The film is free-standing and has that mean ε, and the sunlight is AM1.5G. The sphere is far smaller than the wavelength, and a value for a range is a mean over photon energy. The dip is the lowest clear local minimum from 390 to 750 nm, and its place is only rough.", "The lowest plasmon is taken as the first energy at which ε₁ rises through zero with an ε₂ under 2, or under 5 if that zero is sharp. The strongest peak of energy loss can lie far higher. Over 8 eV ε₁ often grazes zero, so the plasmon can be many eV wide, and another zero could have counted. Its energy hasn't been tested against measurement."], "values": {"unscreened_plasma_energy_of_free_electrons_eV": 3.5, "least_unscreened_plasma_energy_over_polarisations_eV": 1.94, "polarisation_of_plasmon_and_onset": "in the direction in which the crystal conducts best", "lowest_plasmon_eV": 13.19, "interband_onset_eV": null, "reflectance_percent": {"450 nm": 47, "550 nm": 43, "633 nm": 43, "650 nm": 43}, "permittivity_at_633_nm": {"ε1": 6.3, "ε2": 13}, "dip_in_reflectance": {"wavelength_nm": 600, "reflectance_percent": 42}, "interband_ε2": {"0.5 eV": 23, "0.75 eV": 20, "1 eV": 17, "1.25 eV": 18, "1.5 eV": 15, "2 eV": 13, "3 eV": 12, "5 eV": 6.4}, "colour_CIELAB": {"L*": 72, "a*": -1, "b*": -4, "C*": 4}, "sunlight_absorbed_by_an_opaque_piece_percent": 52, "daylight_through_a_10_nm_film_percent": 30, "width_of_hyperbolic_range_eV": 0.0, "absorption_of_a_small_sphere_in_water_um2_per_um3": {"400 to 700 nm": 15, "700 to 1350 nm": 6.8}, "mean_interband_ε2_from_800_to_2500_nm": 19}, "structure": {"cell": {"a": 11.036, "b": 4.144, "c": 7.148, "beta": 129.12}, "sites": [["Ca", "4i", 0.4353, 0, 0.7048], ["Ru", "4i", 0.1977, 0, 0.0893], ["Ge", "4i", 0.1582, 0, 0.7087], ["C", "2a", 0, 0, 0]], "relaxed_in": "r²SCAN", "starting_structure": "a calculated one from the Alexandria database"}, "ground_state": {"method": "r²SCAN", "program": "dft", "energy_above_hull_meV_per_atom": 0, "magnetic_order": "none"}, "notes_on_the_results": {"notes": ["The free electrons' plasma energy is 3.50 eV (4.2 along b, 4.0 nearly perpendicular to the bc plane and 1.9 at 6° from c). The plasmon is given for light polarised in the direction in which the crystal conducts best. That polarisation's ε₁ first rises through zero at 1.06 eV, but with an ε₂ of 22 that is too damped to count as a plasmon. The lowest zero that is sharp, or has little loss, is the plasmon at 13.19 eV.", "Up to 8 eV, the mean ε₂ of the transitions between bands has local peaks of 26 at 0.6 eV and 16 at 2.4 eV. For light polarised in the direction in which the crystal conducts best, the ε₂ of the transitions between bands is already over 1 at 0.3 eV, the lowest energy that is looked at, so no onset is given. A clear window, in which it stays under 1 just above the plasmon, is looked for only where the plasmon lies under 5 eV.", "At 633 nm, by axis, ε is −0.27 + 13i along b, 6.5 + 9.9i nearly perpendicular to the ab plane and 13 + 16i at 7° from a. Depending on the polarisation, the reflectance runs from 36 to 47%, a contrast of 11 points.", "The absorption of a small sphere of it in water has no strong, clear peak between 0.5 and 5 eV, but rises to 66 μm² per μm³ by 5 eV. The sphere's plasmon needs ε₁ near −3.5 and a small ε₂.", "From 2.39 eV to 7.08 eV, ε₁ is negative for one polarisation and positive for another, and that is the widest of several such stretches. But to count as hyperbolic it has to be larger in size than ε₂ in both, and no such range is 0.05 eV wide. Within that stretch it comes nearest at 3.83 eV, where ε is −5.4 + 13i at 21° from a and 3.6 + 9.0i at 18° from c."]}, "run_times": {"this_property": ["r²SCAN single point with independent-particle optics (7 atoms, 480 k-points, 58 empty bands): 21 min on 4 vCPUs (AMD EPYC)."]}}